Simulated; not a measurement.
{"formula": "C15H16N2O6", "space_group": "P2_1", "property": "spin–orbit splittings at the band edges", "method": {"name": "r²SCAN with spin–orbit coupling", "program": "dft", "known_error": "In our tests on 11 semiconductors with no atom heavier than tellurium, r²SCAN's split-off energies were typically 5% under the measured ones (in Carrier and Wei, arXiv:cond-mat/0403409), while its gaps are usually too narrow, and its spin splittings have had only one test against measurement (Sakano et al., arXiv:1205.3005)."}, "notes": ["The bands, and so the gap, were made self-consistent with spin–orbit coupling, with no atom moved.", "Coordinates of k are in the reciprocal axes of the conventional cell.", "The remaining notes are on the crystal's structure and ground state.", "In a crystal of molecules, the gap in r²SCAN+rVV10 was typically 35 to 45% narrower than by G₀W₀ in our tests."], "caution": "The crystal's structure or ground state is in some doubt; see the notes after the results.", "values": {"r²SCAN_gap_without_the_coupling_eV": 3.42, "r²SCAN_gap_with_the_coupling_eV": 3.42, "valence_top_at": "near k = (0, 0.42, 0)", "conduction_bottom_at": "zone-boundary point k = (0, 0, 0.5)", "valence_spin_splitting_meV": 0, "conduction_spin_splitting_meV": 0, "conduction_spin_splitting_coefficient_α_eV_Å": "under 0.05"}, "structure": {"cell": {"a": 7.497, "b": 8.691, "c": 10.814, "beta": 92.65}, "sites": [["C", "2a", 0.0139, 0, 0.3719], ["C", "2a", -0.0099, 0.3436, 0.6009], ["C", "2a", 0.0168, 0.4318, 0.0873], ["C", "2a", 0.0622, 0.5531, 0.7395], ["C", "2a", 0.0698, 0.2417, 0.6855], ["C", "2a", 0.1425, 0.4511, 0.8251], ["C", "2a", 0.1465, 0.2947, 0.7974], ["C", "2a", 0.1885, 0.3361, 0.1083], ["C", "2a", 0.2149, 0.5174, 0.9461], ["C", "2a", 0.2824, 0.3448, 0.235], ["C", "2a", 0.3507, 0.7877, 0.1846], ["C", "2a", 0.4344, 0.9844, 0.6862], ["C", "2a", 0.4736, 0.449, 0.0841], ["C", "2a", 0.5233, 0.722, 0.4335], ["C", "2a", 0.4808, 0.3792, 0.2147], ["H", "2a", 0.0393, 0.9691, 0.8265], ["H", "2a", 0.0682, 0.8029, 0.4865], ["H", "2a", 0.0584, 0.6752, 0.76], ["H", "2a", 0.0772, 0.0801, 0.4369], ["H", "2a", 0.0835, 0.8668, 0.9675], ["H", "2a", 0.0736, 0.1201, 0.6635], ["H", "2a", 0.1656, 0.2151, 0.084], ["H", "2a", 0.2234, 0.7964, 0.1329], ["H", "2a", 0.2104, 0.2144, 0.8622], ["H", "2a", 0.2977, 0.6178, 0.9299], ["H", "2a", 0.3374, 0.7537, 0.711], ["H", "2a", 0.3683, 0.8871, 0.2456], ["H", "2a", 0.397, 0.7429, 0.4766], ["H", "2a", 0.3832, 0.164, 0.5023], ["H", "2a", 0.4614, 0.7779, 0.1232], ["H", "2a", 0.5823, 0.8309, 0.4063], ["O", "2a", 0.0723, 0.565, 0.0222], ["O", "2a", 0.217, 0.3239, 0.3329], ["O", "2a", 0.3348, 0.6484, 0.2558], ["O", "2a", 0.3064, 0.9356, 0.6219], ["O", "2a", 0.4245, 0.7395, 0.7807], ["O", "2a", 0.4104, 0.0263, 0.9608], ["N", "2a", 0.3136, 0.4097, 0.0264], ["N", "2a", 0.4907, 0.6219, 0.328]], "relaxed_in": "r²SCAN+rVV10", "starting_structure": "a measured one from the Crystallography Open Database"}, "ground_state": {"method": "r²SCAN+rVV10", "program": "dft", "energy_above_hull_meV_per_atom": 296, "magnetic_order": "none"}, "notes_on_the_results": {"notes": ["Without the coupling, neither edge is a threefold level that lies clear of the other bands, so no split-off energy is given.", "Spins at the valence edge: the band's two branches lie within 1 meV of each other. At the zone-boundary point k = (0, 0.5, 0) the level is fourfold, or nearly, so no one linear coefficient describes it.", "Spins at the conduction edge: the band's two branches lie within 1 meV of each other. Near the zone-boundary point k = (0, 0, 0.5) they have no splitting that is linear in k, or one with a coefficient under 0.05 eV Å.", "The remaining notes are on the crystal's structure and ground state.", "The crystal's relaxation moved far from the starting structure.", "Its volume ends 6% smaller and its cell's b ends 6% shorter than in the measured structure from which it began. The calculation leaves out thermal and zero-point expansion."]}, "run_times": {"this_property": ["r²SCAN single point, 2 runs (78 atoms): 25 s (18 k-points) and 54 s (60 k-points) on 16 vCPUs (Intel Xeon).", "r²SCAN single point with band energies, 2 runs (78 atoms, 18 k-points): 46 s (bands at 28 k-points) and 1.9 min (bands at 47 k-points) on 16 vCPUs (Intel Xeon).", "r²SCAN+SOC single point with band energies (78 atoms, 18 k-points, with a search for the band edges over many further k-points): 5.9 min on 16 vCPUs (Intel Xeon).", "Together these used 2.6 vCPU-hours."]}}